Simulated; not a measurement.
{"formula": "TlAlTe2", "space_group": "C2/m", "property": "relaxed structure and formation energy", "method": {"name": "r²SCAN+rVV10", "program": "our DFT code"}, "notes": ["A learned potential took the relaxation's first steps, and DFT finished it. No distortion of lower symmetry was looked for, except any that an order of spins or orbitals brings, so the crystal may be unstable against one.", "The values with spin–orbit coupling rest on a further run, with no atom moved. All the others leave it out. In our tests on six compounds, our DFT code and VASP differed by 0.01 eV per atom on average in the coupling's effect on the formation energy.", "The hull is built from a list of measured and predicted phases of these elements, in the same method. Most of those were relaxed by a learned potential and then loosely by DFT, which in a few left the potential's cell as it was.", "Without spin–orbit coupling, which lowers free atoms of Tl, Pb, Bi and Po, the cohesive energy is too high.", "A label such as Te1 counts that element's sites, in the structure's order.", "The formation energy is relative to hcp Tl, fcc Al and trigonal Te.", "Without spin–orbit coupling, a narrow gap in r²SCAN+rVV10 of a compound of Sb, Te, Hg or Tl can be too wide as well as too narrow.", "With spin–orbit coupling a gap in r²SCAN+rVV10 is usually too narrow, so it needn't be nearer the real one than the gap without."], "structure": {"cell": {"a": 7.231, "b": 12.445, "c": 6.649, "beta": 120.63}, "sites": [["Tl", "4g", 0, 0.2165, 0], ["Al", "4i", 0.4855, 0, 0.7362], ["Te", "4h", 0, 0.3341, 0.5], ["Te", "4i", 0.176, 0, 0.8354]], "relaxed_in": "r²SCAN+rVV10", "before_relaxation": {"source": "a calculated one from the Alexandria database", "space_group": "C2/m", "cell": {"a": 7.436, "b": 12.804, "c": 6.679, "beta": 120.35}, "sites": [["Tl", "4g", 0, 0.2105, 0], ["Al", "4i", 0.487, 0, 0.7376], ["Te", "4h", 0, 0.3371, 0.5], ["Te", "4i", 0.1825, 0, 0.8362]]}}, "values": {"formation_energy_eV_per_atom": -0.518, "energy_above_hull_meV_per_atom": 32, "cohesive_energy_eV_per_atom": 3.29, "band_gap_eV": 1.04, "gap_is_direct": false, "least_direct_gap_eV": 1.23, "density_g_per_cm3": 6.28, "volume_Å3_per_atom": 32.18, "magnetic_order": "none", "formation_energy_with_spin_orbit_eV_per_atom": -0.478, "band_gap_with_spin_orbit_eV": 0.87, "least_direct_gap_with_spin_orbit_eV": 1.02, "dimensions_of_bonding": 3, "is_polar": false, "nearest_neighbours_Å": {"Al–Te": 2.63, "Tl–Te": 3.39}, "neighbours": {"Tl": "8 Te at 3.39 to 4.06 Å, 2 Tl at 3.71 Å and 2 Al at 3.92 Å", "Al": "4 Te (2 at 2.63, 1 at 2.64 and 1 at 2.65 Å) [AlTe₄ tetrahedron, angles 100 to 117°]", "Te1": "2 Al at 2.63 Å (76° apart) and 4 Tl (2 at 3.50 and 2 at 3.63 Å)", "Te2": "2 Al at 2.64 and 2.65 Å (80° apart) and 4 Tl (2 at 3.39 and 2 at 4.06 Å)"}, "shortest_distances_of_other_pairs_Å": {"Al–Al": 3.25}, "lowest_mixture_of_other_formulas": [{"formula": "Al2Te3", "space_group": "P2_1/c", "share_of_atoms": 0.625, "formation_energy_eV_per_atom": -0.526, "structure_is_from": "the Materials Project"}, {"formula": "Tl2Te", "space_group": "C2/c", "share_of_atoms": 0.375, "formation_energy_eV_per_atom": -0.342, "structure_is_from": "the Materials Project"}], "energy_above_that_mixture_meV_per_atom": -61}, "notes_on_the_results": {"notes": ["Through its 8 Te, Tl shares faces with 2 Tl and 2 Al, edges with 4 Tl and 2 Al, and corners with 8 Tl and 6 Al. Through its 4 Te, Al shares faces with 2 Tl, edges with 2 Tl and 2 Al, and corners with 6 Tl.", "The crystal lies 32 meV per atom above another structure of this formula, one built by analogy with a form of TlGaTe₂, in space group I4/mcm. That structure has a formation energy of −0.550 eV per atom and 31.0 Å³ per atom, and is listed with 8 atoms in its primitive cell. On its own mesh of k-points, that structure's gap is 0.9 eV in r²SCAN+rVV10 (a full calculation, which looks between those k-points, may find it up to 1 eV narrower, or closed).", "No moments survive from a start with parallel spins.", "The band gap is indirect, from the zone-boundary point k = (0, 1, 0.5) to a point near k = (0.06, 1, 0.2). The least direct gap lies at a point near k = (0.05, 1, 0.24). Here k is in the reciprocal axes of the conventional cell."], "on_the_method": {"known_error": "On compounds with a large volume per atom in our tests, it missed measured formation enthalpies by 0.06 eV per atom and volumes by 1.7% on average. Its competing phases and elements may have used any of our builds. Put on one zero, their energies agreed within 0.13 meV per atom in nine of ten, but about one magnetic run in fifty ended in another state."}}, "run_times": {"relaxation_and_ground_state": ["The learned potential PET-MAD, first guess at the structure, which DFT may not use (8 atoms): 13 s on 4 vCPUs (Intel Xeon).", "Our DFT code, r²SCAN+rVV10 single point, 2 runs (8 atoms): 10 s (3×3×3 k-mesh) and 14 s (36 k-points, spin-polarised) on 4 vCPUs (Intel Xeon).", "Our DFT code, r²SCAN+rVV10 relaxation (8 atoms, 36 k-points, 8 steps): 21 s on 4 vCPUs (Intel Xeon).", "Our DFT code, r²SCAN+rVV10 relaxation (8 atoms, 150 k-points, 5 steps): 15 s on 16 vCPUs (Intel Xeon).", "Our DFT code, r²SCAN+rVV10 single point with band energies (8 atoms, 40 k-points, bands at 98 k-points): 9 s on 16 vCPUs (Intel Xeon).", "Our DFT code, r²SCAN+rVV10 single point with band energies, 3 runs (8 atoms, 40 k-points): from 10 s (bands at 17 k-points) to 21 s (bands at 51 k-points) on 4 vCPUs (Intel Xeon), summing to 51 s.", "Our DFT code, r²SCAN+rVV10+SOC single point with band energies, 2 runs (8 atoms, 3×3×3 k-mesh): 8 s (bands at 13 k-points) and 16 s (with a search for the band edges over many further k-points) on 16 vCPUs (Intel Xeon).", "Together these used 20 vCPU-minutes."]}}